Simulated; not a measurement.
{"formula": "CuAu8Ge2", "space_group": "C2/m", "property": "Mössbauer parameters", "of": {"nucleus": "197Au"}, "method": {"name": "r²SCAN", "program": "dft", "known_error": "Those of linear gold(I) were 11 to 38% too small, and those of square-planar gold(III) up to 1.9 mm/s off, most of all where the measured one is near zero."}, "notes": ["Spin–orbit coupling is left out, which can move the gradients at and beside Au. In our tests it moved some heavy elements' by next to nothing, and Bi's in Bi₂Se₃ by over half."], "structure": {"cell": {"a": 8.088, "b": 10.738, "c": 4.924, "beta": 115.7}, "sites": [["Cu", "2a", 0, 0, 0], ["Au", "4g", 0, 0.2774, 0], ["Au", "4i", 0.2811, 0, 0.8656], ["Au", "8j", 0.1924, 0.3669, 0.6223], ["Ge", "4h", 0, 0.1476, 0.5]], "relaxed_in": "r²SCAN", "starting_structure": "a calculated one from the Alexandria database"}, "values": {"sites": {"Au1": {"isomer_shift_mm_per_s": null, "quadrupole_splitting_mm_per_s": 0.88, "Vzz_1e21_V_per_m2": 8.3, "asymmetry": 0.09, "Vzz_axis": "at 58° to its shortest bond (to Ge)"}, "Au2": {"isomer_shift_mm_per_s": null, "quadrupole_splitting_mm_per_s": -0.92, "Vzz_1e21_V_per_m2": -8.32, "asymmetry": 0.54, "Vzz_axis": "at 36° to its shortest bond (to Cu)"}, "Au3": {"isomer_shift_mm_per_s": null, "quadrupole_splitting_mm_per_s": -0.72, "Vzz_1e21_V_per_m2": -6.58, "asymmetry": 0.43, "Vzz_axis": "at 49° to its shortest bond (to Ge)"}}}, "ground_state": {"method": "r²SCAN", "program": "dft", "energy_above_hull_meV_per_atom": 98, "magnetic_order": "none"}, "notes_on_the_results": {"notes": ["The parameters are for atoms at rest. Velocities are for the γ ray of 77.3 keV. The splitting has the sign of eQVzz, for the ground level's tabulated quadrupole moment Q of +547 mb (Stone, IAEA, INDC(NDS)-0833, 2021). A site's number counts its element's sites in the structure's order.", "At Au1 the isomer shift comes out as +0.16 mm/s.", "At Au2 the isomer shift comes out as +1.05 mm/s.", "At Au3 the isomer shift comes out as +0.45 mm/s.", "By Löwdin's projections in the DFT code, Au1's d orbitals hold 9.73 electrons, and dxy + dx²−y² − (dxz + dyz)/2 − dz² is −0.02, with z along the axis of Vzz; Au2's d orbitals hold 9.69 electrons, and dxy + dx²−y² − (dxz + dyz)/2 − dz² is −0.03, with z along the axis of Vzz; Au3's d orbitals hold 9.72 electrons, and dxy + dx²−y² − (dxz + dyz)/2 − dz² is 0.00, with z along the axis of Vzz. These counts move charge from anions to cations, so they compare only between sites with like neighbours, and to about 0.03 electron. A positive imbalance makes Vzz more positive, but uneven p orbitals, which aren't counted, often outweigh it.", "The isomer shift is against a source in Pt, from the density at the nucleus by a straight line that is fitted to the measured shifts of 12 sites. It misses those by nearly a fifth of their range, so the shift isn't given as a value."]}, "run_times": {"this_property": ["r²SCAN single point with electric field gradients (11 atoms, 1,053 k-points): 44 s on 16 vCPUs (Intel Xeon).", "r²SCAN single point with electric field gradients on a coarser k-mesh as a check (11 atoms, 490 k-points): 57 s on 4 vCPUs (Intel Xeon).", "r²SCAN single point (11 atoms, 490 k-points): 15 s on 16 vCPUs (AMD EPYC).", "Together these used 20 vCPU-minutes."]}}